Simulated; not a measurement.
{"material": "monolayer WS₂ on NiAl(110)", "family": "contacts to monolayer semiconductors", "design": {"channel": "WS2", "contact": "NiAl", "face": null}, "system": "monolayer WS₂ on NiAl(110)", "channel": "WS₂", "contact": "NiAl", "contact_structure": "B2", "contact_face": "(110)", "method": "One unstrained sheet on a slab of the contact, relaxed in r²SCAN+rVV10 by our DFT code, with 0.1 eV of Gaussian smearing, from a structure that the learned potential PET-MAD had chosen and relaxed. The free sheet's HSE06 band edges, with spin–orbit shifts from r²SCAN in VASP, are placed by the electrostatic potential at the sheet's innermost atoms. The values are the cells' weighted mean.", "check_against_measurements": {"summary": "Against published spectra of 18 monolayers on clean conductors (such as those of Bruix et al.), hole barriers were 0.20 eV off (root mean square, and 0.64 at worst), and the change from one channel to another 0.13 eV off, while three monolayer transistors' electron barriers (Xing et al. and Liu et al.) were 0.16 to 0.63 eV under the calculated ones. The change from one contact to another is much less sure: in those spectra it was 0.23 eV off, no better than predicting no change (0.20), and in devices, mostly of thicker flakes that were calculated as one sheet, it was 0.34 eV off against 0.42, a gain that rests on one laboratory's series, with only 5 of 14 large calculated changes measured at half their size or more. One more measured contact gave no result, as its relaxation didn't settle. A later comparison, with one spectrum each of MoSSe, WSSe, PtTe₂, phosphorene, arsenene and PbI₂ (such as that of Sakano et al.), was worse: their hole barriers were 0.38 eV off (0.73 for phosphorene), and a change of channel 0.41 eV, against 0.73 for predicting none. Beyond those, only the dichalcogenides of Mo and W, PtSe₂, InSe and GaSe were compared. The other properties, the metallic compounds and most of the other contacts weren't.", "properties": {"electron barrier": {"bar": "missed, with an error of 0.23 eV in a change of contact in spectra, against 0.20 for predicting no change, though it met the bar in devices and, over all the spectra, for a change of channel", "least_change_taken_as_resolved": "0.45 eV"}, "hole barrier": {"bar": "missed, with an error of 0.23 eV in a change of contact in spectra, against 0.20 for predicting no change, though it met the bar in devices and, over all the spectra, for a change of channel", "least_change_taken_as_resolved": "0.45 eV"}}, "failed": {"a barrier's change between two contacts, against spectra": "an error in a change of 0.23 eV, against a bar of 0.40 and 0.20 for predicting no change, though it beat that against devices"}}, "limits": "This is an ideal, clean and static contact to an undoped sheet, unlike a metal that is evaporated straight onto one. The free sheet's edges are moved rigidly, which leaves out the contact's screening of the gap and the mixing of their states. Barriers read from transistors can be far lower. Only pure Fe, Co and Ni have spin, and no charge density wave is looked for, though a contact's free top layer can relax into one. The sheet can shift one thin slab's work function by up to about 0.3 eV.", "caution": "Some of these results are doubtful; see the notes after them.", "definitions": "The electron barrier is the sheet's conduction edge less the Fermi level, and the hole barrier the Fermi level less its valence edge. The spacing is between the two facing planes of atoms. The work of separation parts the two without letting either relax.", "free_sheet": {"structure": "2H", "lattice_A": [3.17, 3.17], "ionisation_energy_eV": 5.89, "electron_affinity_eV": 3.823}, "values": {"electron_barrier_eV": 0.707, "hole_barrier_eV": 1.36, "work_function_of_slab_underside_eV": 4.814, "vacuum_level_change_on_adding_sheet_eV": -0.238, "rigid_work_of_separation_J_per_m2": 0.608, "spacing_between_outer_planes_A": 2.507}, "cells": [{"contact_thickness": "5 planes", "contact_strains": [-0.0194, -0.0392], "area_A2": 43.5, "weight": 0.5, "values": {"electron_barrier_eV": 0.696, "hole_barrier_eV": 1.37, "work_function_of_slab_underside_eV": 4.804, "vacuum_level_change_on_adding_sheet_eV": -0.239, "rigid_work_of_separation_J_per_m2": 0.612, "spacing_between_outer_planes_A": 2.503}, "largest_force_eV_per_A": 0.008, "structure_from_learned_potential": {"cell_A": [[0.0, 5.49, 0.0], [-7.924, -2.745, 0.0], [0.0, 0.0, 28.092]], "symbols": ["W", "S", "S", "W", "S", "S", "W", "S", "S", "W", "S", "S", "W", "S", "S", "Al", "Al", "Al", "Al", "Ni", "Ni", "Ni", "Ni", "Al", "Al", "Al", "Al", "Ni", "Ni", "Ni", "Ni", "Al", "Al", "Al", "Al", "Ni", "Ni", "Ni", "Ni", "Al", "Al", "Al", "Al", "Ni", "Ni", "Ni", "Ni", "Al", "Al", "Al", "Al", "Ni", "Ni", "Ni", "Ni"], "positions_A": [[-6.372, 5.107, 19.518], [-6.387, 6.93, 21.078], [-6.342, 6.911, 17.904], [-3.204, 5.084, 19.519], [-3.204, 6.922, 21.089], [-3.19, 6.917, 17.975], [-4.793, 7.83, 19.522], [-4.792, 9.666, 21.092], [-4.809, 9.66, 17.971], [-0.035, 5.073, 19.482], [-0.038, 6.909, 21.07], [-0.036, 6.94, 17.98], [-1.627, 7.851, 19.518], [-1.612, 9.675, 21.076], [-1.653, 9.658, 17.898], [-0.002, 0.026, 15.328], [-3.971, 0.003, 15.336], [-0.004, 2.718, 15.349], [-3.959, 2.744, 15.334], [-2.013, 1.364, 15.292], [-5.995, 1.378, 15.531], [-1.943, 4.123, 15.531], [-5.911, -1.379, 15.303], [-5.943, 2.745, 13.342], [-1.981, 0.0, 13.342], [-5.943, 0.0, 13.342], [-1.981, 2.745, 13.342], [0.0, 1.372, 13.251], [-3.962, 1.372, 13.251], [0.0, 4.117, 13.251], [-3.962, -1.372, 13.251], [-3.962, 2.745, 11.222], [0.0, 0.0, 11.222], [-3.962, 0.0, 11.222], [0.0, 2.745, 11.222], [-5.943, -1.372, 11.242], [-1.981, 1.372, 11.242], [-5.943, 1.372, 11.242], [-1.981, 4.117, 11.242], [-1.981, 2.745, 9.161], [-5.943, 2.745, 9.161], [-1.981, 0.0, 9.161], [-5.943, 0.0, 9.161], [-3.962, -1.372, 9.19], [0.0, 1.372, 9.19], [-3.962, 1.372, 9.19], [0.0, 4.117, 9.19], [-7.924, 0.0, 7.0], [-3.962, 2.745, 7.0], [-7.924, 2.745, 7.0], [-3.962, 0.0, 7.0], [-1.981, 4.117, 7.187], [-5.943, -1.372, 7.187], [-1.981, 1.372, 7.187], [-5.943, 1.372, 7.187]]}, "structure_after_dft": {"cell_A": [[0.0, 5.49, 0.0], [-7.924, -2.745, 0.0], [0.0, 0.0, 28.092]], "symbols": ["W", "S", "S", "W", "S", "S", "W", "S", "S", "W", "S", "S", "W", "S", "S", "Al", "Al", "Al", "Al", "Ni", "Ni", "Ni", "Ni", "Al", "Al", "Al", "Al", "Ni", "Ni", "Ni", "Ni", "Al", "Al", "Al", "Al", "Ni", "Ni", "Ni", "Ni", "Al", "Al", "Al", "Al", "Ni", "Ni", "Ni", "Ni", "Al", "Al", "Al", "Al", "Ni", "Ni", "Ni", "Ni"], "positions_A": [[-6.369, 5.178, 19.482], [-6.382, 7.01, 21.024], [-6.328, 6.982, 17.844], [-3.212, 5.165, 19.47], [-3.204, 6.995, 21.046], [-3.177, 7.004, 17.914], [-4.785, 7.912, 19.473], [-4.792, 9.742, 21.047], [-4.824, 9.745, 17.91], [-0.035, 5.152, 19.432], [-0.036, 6.979, 21.026], [-0.036, 7.026, 17.919], [-1.626, 7.924, 19.481], [-1.615, 9.756, 21.022], [-1.662, 9.728, 17.843], [-0.001, 0.025, 15.296], [-3.973, 0.001, 15.311], [-0.002, 2.711, 15.338], [-3.953, 2.741, 15.315], [-2.014, 1.361, 15.303], [-6.003, 1.385, 15.59], [-1.932, 4.132, 15.592], [-5.906, -1.383, 15.318], [-5.943, 2.745, 13.353], [-1.981, 0.0, 13.353], [-5.943, 0.0, 13.353], [-1.981, 2.745, 13.353], [0.0, 1.372, 13.245], [-3.962, 1.372, 13.245], [0.0, 4.117, 13.245], [-3.962, -1.372, 13.245], [-3.962, 2.745, 11.23], [0.0, 0.0, 11.23], [-3.962, 0.0, 11.23], [0.0, 2.745, 11.23], [-5.943, -1.372, 11.258], [-1.981, 1.372, 11.258], [-5.943, 1.372, 11.258], [-1.981, 4.117, 11.258], [-1.981, 2.745, 9.197], [-5.943, 2.745, 9.197], [-1.981, 0.0, 9.197], [-5.943, 0.0, 9.197], [-3.962, -1.372, 9.188], [0.0, 1.372, 9.188], [-3.962, 1.372, 9.188], [0.0, 4.117, 9.188], [-7.924, 0.0, 6.996], [-3.962, 2.745, 6.996], [-7.924, 2.745, 6.996], [-3.962, 0.0, 6.996], [-1.981, 4.117, 7.243], [-5.943, -1.372, 7.243], [-1.981, 1.372, 7.243], [-5.943, 1.372, 7.243]]}}, {"contact_thickness": "6 planes", "contact_strains": [-0.0194, -0.0392], "area_A2": 43.5, "weight": 0.5, "values": {"electron_barrier_eV": 0.717, "hole_barrier_eV": 1.35, "work_function_of_slab_underside_eV": 4.825, "vacuum_level_change_on_adding_sheet_eV": -0.237, "rigid_work_of_separation_J_per_m2": 0.603, "spacing_between_outer_planes_A": 2.512}, "largest_force_eV_per_A": 0.013, "structure_from_learned_potential": {"cell_A": [[0.0, 5.49, 0.0], [-7.924, -2.745, 0.0], [0.0, 0.0, 30.137]], "symbols": ["W", "S", "S", "W", "S", "S", "W", "S", "S", "W", "S", "S", "W", "S", "S", "Al", "Al", "Al", "Al", "Ni", "Ni", "Ni", "Ni", "Al", "Al", "Al", "Al", "Ni", "Ni", "Ni", "Ni", "Al", "Al", "Al", "Al", "Ni", "Ni", "Ni", "Ni", "Al", "Al", "Al", "Al", "Ni", "Ni", "Ni", "Ni", "Al", "Al", "Al", "Al", "Ni", "Ni", "Ni", "Ni", "Al", "Al", "Al", "Al", "Ni", "Ni", "Ni", "Ni"], "positions_A": [[-11.878, 2.32, 21.531], [-11.878, 4.155, 23.118], [-11.878, 4.184, 20.028], [-8.709, 2.331, 21.565], [-8.71, 4.167, 23.137], [-8.725, 4.162, 20.019], [-10.29, 5.096, 21.566], [-10.302, 6.92, 23.125], [-10.262, 6.904, 19.949], [-5.543, 2.352, 21.566], [-5.529, 4.175, 23.125], [-5.572, 4.159, 19.948], [-7.122, 5.076, 21.566], [-7.122, 6.912, 23.137], [-7.105, 6.906, 20.019], [0.006, 0.001, 17.379], [-3.96, 0.025, 17.373], [-0.003, 2.745, 17.38], [-3.96, 2.718, 17.393], [-1.947, 1.365, 17.353], [-5.974, 1.366, 17.356], [-2.023, 4.12, 17.585], [-5.894, -1.37, 17.582], [-5.943, 2.745, 15.398], [-1.981, 0.0, 15.398], [-5.943, 0.0, 15.398], [-1.981, 2.745, 15.398], [0.0, 1.372, 15.294], [-3.962, 1.372, 15.294], [0.0, 4.117, 15.294], [-3.962, -1.372, 15.294], [-3.962, 2.745, 13.268], [0.0, 0.0, 13.268], [-3.962, 0.0, 13.268], [0.0, 2.745, 13.268], [-5.943, -1.372, 13.307], [-1.981, 1.372, 13.307], [-5.943, 1.372, 13.307], [-1.981, 4.117, 13.307], [-1.981, 2.745, 11.233], [-5.943, 2.745, 11.233], [-1.981, 0.0, 11.233], [-5.943, 0.0, 11.233], [-3.962, -1.372, 11.207], [0.0, 1.372, 11.207], [-3.962, 1.372, 11.207], [0.0, 4.117, 11.207], [-7.924, 0.0, 9.143], [-3.962, 2.745, 9.143], [-7.924, 2.745, 9.143], [-3.962, 0.0, 9.143], [-1.981, 4.117, 9.192], [-5.943, -1.372, 9.192], [-1.981, 1.372, 9.192], [-5.943, 1.372, 9.192], [-5.943, 0.0, 7.0], [-1.981, 2.745, 7.0], [-5.943, 2.745, 7.0], [-1.981, 0.0, 7.0], [0.0, 4.117, 7.175], [-3.962, -1.372, 7.175], [0.0, 1.372, 7.175], [-3.962, 1.372, 7.175]]}, "structure_after_dft": {"cell_A": [[0.0, 5.49, 0.0], [-7.924, -2.745, 0.0], [0.0, 0.0, 30.137]], "symbols": ["W", "S", "S", "W", "S", "S", "W", "S", "S", "W", "S", "S", "W", "S", "S", "Al", "Al", "Al", "Al", "Ni", "Ni", "Ni", "Ni", "Al", "Al", "Al", "Al", "Ni", "Ni", "Ni", "Ni", "Al", "Al", "Al", "Al", "Ni", "Ni", "Ni", "Ni", "Al", "Al", "Al", "Al", "Ni", "Ni", "Ni", "Ni", "Al", "Al", "Al", "Al", "Ni", "Ni", "Ni", "Ni", "Al", "Al", "Al", "Al", "Ni", "Ni", "Ni", "Ni"], "positions_A": [[-11.879, 2.409, 21.492], [-11.878, 4.235, 23.086], [-11.879, 4.282, 19.975], [-8.701, 2.421, 21.531], [-8.711, 4.251, 23.106], [-8.738, 4.257, 19.974], [-10.289, 5.176, 21.54], [-10.3, 7.01, 23.081], [-10.252, 6.982, 19.902], [-5.544, 2.431, 21.54], [-5.533, 4.265, 23.082], [-5.583, 4.237, 19.902], [-7.13, 5.167, 21.532], [-7.122, 6.996, 23.106], [-7.094, 7.002, 19.972], [0.01, -0.001, 17.368], [-3.962, 0.025, 17.353], [-0.01, 2.742, 17.365], [-3.962, 2.71, 17.397], [-1.949, 1.361, 17.347], [-5.978, 1.361, 17.353], [-2.036, 4.13, 17.643], [-5.884, -1.36, 17.641], [-5.943, 2.745, 15.402], [-1.981, 0.0, 15.402], [-5.943, 0.0, 15.402], [-1.981, 2.745, 15.402], [0.0, 1.372, 15.3], [-3.962, 1.372, 15.3], [0.0, 4.117, 15.3], [-3.962, -1.372, 15.3], [-3.962, 2.745, 13.278], [0.0, 0.0, 13.278], [-3.962, 0.0, 13.278], [0.0, 2.745, 13.278], [-5.943, -1.372, 13.317], [-1.981, 1.372, 13.317], [-5.943, 1.372, 13.317], [-1.981, 4.117, 13.317], [-1.981, 2.745, 11.241], [-5.943, 2.745, 11.241], [-1.981, 0.0, 11.241], [-5.943, 0.0, 11.241], [-3.962, -1.372, 11.229], [0.0, 1.372, 11.229], [-3.962, 1.372, 11.229], [0.0, 4.117, 11.229], [-7.924, 0.0, 9.181], [-3.962, 2.745, 9.181], [-7.924, 2.745, 9.181], [-3.962, 0.0, 9.181], [-1.981, 4.117, 9.174], [-5.943, -1.372, 9.174], [-1.981, 1.372, 9.174], [-5.943, 1.372, 9.174], [-5.943, 0.0, 6.978], [-1.981, 2.745, 6.978], [-5.943, 2.745, 6.978], [-1.981, 0.0, 6.978], [0.0, 4.117, 7.232], [-3.962, -1.372, 7.232], [0.0, 1.372, 7.232], [-3.962, 1.372, 7.232]]}}], "notes_on_the_results": {"notes": ["some of the sheet's atoms lie about a bond's length from the contact's, so mixed states may lie in its gap"]}, "run_times": ["starting structure from the learned potential PET-MAD, 2 runs (55 to 63 atoms): 35 to 73 s each on 16 vCPUs (AMD EPYC).", "r²SCAN+rVV10 relaxation in our DFT code, 2 runs (55 to 63 atoms): 206 to 330 s each on 16 vCPUs (AMD EPYC).", "r²SCAN+rVV10 single point in our DFT code, 2 runs (55 to 63 atoms): 198 to 317 s each on 16 vCPUs (Intel Xeon).", "r²SCAN+rVV10 single points on the whole and its two parts in our DFT code, 2 runs (55 to 63 atoms): 154 to 221 s each on 16 vCPUs (AMD EPYC, Intel Xeon)."]}